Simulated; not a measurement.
{"formula": "Yb3Ga5O12", "space_group": "Ia-3d", "property": "relaxed structure and formation energy", "method": {"name": "r²SCAN", "program": "our DFT code", "known_error": "On oxides and halides in our tests, it missed measured formation enthalpies by 0.07 eV per atom and volumes by 1% on average. Its competing phases and elements may have used any of our builds. Put on one zero, their energies agreed within 0.13 meV per atom in nine of ten, but about one magnetic run in fifty ended in another state."}, "notes": ["A learned potential took the relaxation's first steps, and DFT finished it. No distortion of lower symmetry was looked for, except any that an order of spins or orbitals brings, so the crystal may be unstable against one.", "The values with spin–orbit coupling rest on a further run, with no atom moved and the spins started along c. All the others leave it out. In our tests on six compounds, our DFT code and VASP differed by 0.01 eV per atom on average in the coupling's effect on the formation energy.", "The hull is built from a list of measured and predicted phases of these elements, in the same method. Most of those were relaxed by a learned potential and then loosely by DFT, which in a few left the potential's cell as it was.", "A label such as Ga1 counts that element's sites, in the structure's order.", "The formation energy is relative to fcc Yb, α-Ga and O₂ molecules.", "Our list of phases has no other structure of this formula, so none was compared.", "r²SCAN binds trivalent Yb too weakly, by about 0.6 eV for each Yb atom beyond its usual error, and divalent YbCl₂ by 0.4, in our tests against measurement. It also puts Yb's filled 4f levels too high, which narrows the gap of a compound of divalent Yb or closes it.", "Beside the open 4f shell of trivalent Ce, Eu or Yb, the gap in r²SCAN usually opens at the 4f levels, and was 4 to 8 times too narrow in our tests on five oxides.", "With spin–orbit coupling a gap in r²SCAN is usually too narrow, so it needn't be nearer the real one than the gap without.", "r²SCAN can choose the wrong magnetic order, or give one to a crystal that really has none."], "caution": "Some of these results are doubtful; see the notes after them.", "structure": {"cell": {"a": 12.192}, "sites": [["Yb", "24c", 0.125, 0, 0.25], ["Ga", "16a", 0, 0, 0], ["Ga", "24d", 0.375, 0, 0.25], ["O", "96h", 0.0269, 0.0567, 0.6503]], "relaxed_in": "r²SCAN", "before_relaxation": {"source": "a calculated one from the Materials Project", "space_group": "Ia-3d", "cell": {"a": 12.396}, "sites": [["Yb", "24c", 0.125, 0, 0.25], ["Ga", "16a", 0, 0, 0], ["Ga", "24d", 0.375, 0, 0.25], ["O", "96h", 0.0294, 0.0556, 0.6488]]}}, "values": {"formation_energy_eV_per_atom": -2.653, "energy_above_hull_meV_per_atom": 0, "cohesive_energy_eV_per_atom": 5.37, "band_gap_eV": 1.06, "gap_is_direct": true, "least_direct_gap_eV": 1.06, "density_g_per_cm3": 7.77, "volume_Å3_per_atom": 11.33, "magnetic_order": "antiferromagnetic", "kind_of_order_is_decided_in_this_method": false, "net_moment_μB_per_formula_unit": 0.0, "formation_energy_with_spin_orbit_eV_per_atom": -2.669, "band_gap_with_spin_orbit_eV": 0.83, "dimensions_of_bonding": 3, "is_polar": false, "nearest_neighbours_Å": {"Ga–O": 1.84, "Yb–O": 2.32}, "neighbours": {"Yb": "8 O (4 at 2.32 and 4 at 2.40 Å)", "Ga1": "6 O at 1.99 Å [GaO₆ octahedron, angles 84 to 96°]", "Ga2": "4 O at 1.84 Å [GaO₄ tetrahedron, angles 99 to 115°]", "O": "2 Ga at 1.84 and 1.99 Å (126° apart) and 2 Yb at 2.32 and 2.40 Å"}, "shortest_distances_of_other_pairs_Å": {"Yb–Ga": 3.05, "Ga–Ga": 3.41, "Yb–Yb": 3.73}, "lowest_mixture_of_other_formulas": [{"formula": "YbGaO3", "space_group": "P6_3cm", "share_of_atoms": 0.75, "formation_energy_eV_per_atom": -2.797, "structure_is_by_analogy": true}, {"formula": "Ga2O3", "space_group": "C2/m", "share_of_atoms": 0.25, "formation_energy_eV_per_atom": -2.087, "structure_is_from": "the Materials Project"}], "energy_above_that_mixture_meV_per_atom": -33}, "notes_on_the_results": {"notes": ["The lowest orders that were compared lie within 1 meV per magnetic atom of each other, so in this method the crystal would order only below about 10 K, if at all, unless other pairs of spins couple more strongly.", "Through its 8 O, Yb shares edges with 4 Yb and 6 Ga, and corners with 4 Ga. Through its 6 O, Ga1 shares edges with 6 Yb, and corners with 6 Ga (Ga–O–Ga 126°). Through its 4 O, Ga2 shares edges with 2 Yb, and corners with 4 Yb and 4 Ga (Ga–O–Ga 126°).", "The relaxed crystal is itself among the listed phases, one from the Materials Project, and the Materials Project or the COD lists a sample in its space group.", "The magnetic order is undecided, since the lowest states are too close to rank with confidence.", "The gap depends on the order: in r²SCAN and on the same k-points, another state, with a net moment of 1.0 μB per formula unit, has a gap that is 0.05 eV narrower.", "The band gap is direct, at Γ. The conduction bands are as low at N, to within 0.01 eV.", "Its band edges weren't searched for again with spin–orbit coupling, so its gap with that may be too wide."]}, "run_times": {"relaxation_and_ground_state": ["The learned potential PET-MAD, first guess at the structure, which DFT may not use (80 atoms): 14 s on 4 vCPUs (AMD EPYC).", "Our DFT code, r²SCAN single point, 4 runs (80 atoms, spin-polarised): from 77 s (3×3×3 k-mesh) to 34 min (4×4×4 k-mesh) on 16 vCPUs, summing to 64 min.", "Our DFT code, r²SCAN single point, 7 runs (80 atoms, spin-polarised): from 10 s (4×4×4 k-mesh) to 11 min (3×3×3 k-mesh, light settings) on one H100 GPU, summing to 22 min.", "Our DFT code, r²SCAN single point, 16 runs (80 atoms, 3×3×3 k-mesh, light settings): from 95 s to 68 min (spin-polarised) on 4 vCPUs, summing to 5.7 h.", "Our DFT code, r²SCAN relaxation (80 atoms, 3×3×3 k-mesh, spin-polarised, 6 steps): 7.9 min on 16 vCPUs (AMD EPYC).", "Our DFT code, r²SCAN single point, 2 runs (spin-polarised, light settings): 29 s (80 atoms, 16 k-points) and 37 s (160 atoms, 2×2×2 k-mesh) on 16 vCPUs.", "Our DFT code, r²SCAN single point, with its SCF unconverged, 2 runs (80 atoms, 3×3×3 k-mesh, spin-polarised, light settings): 25 to 29 min each on 16 vCPUs (AMD EPYC).", "Our DFT code, r²SCAN single point with band energies, 3 runs (80 atoms, spin-polarised): from 23 s (2×2×2 k-mesh, bands at 7 k-points) to 3.5 min (4×4×4 k-mesh, bands at 10 k-points) on 16 vCPUs, summing to 7.2 min.", "Our DFT code, r²SCAN+SOC single point with band energies (80 atoms, 2×2×2 k-mesh, bands at 7 k-points): 1.9 min on 16 vCPUs (AMD EPYC).", "Together these used 59 vCPU-hours and 22 min of an H100."]}}